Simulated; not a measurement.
{"formula": "NiPS3", "space_group": "C2/m", "property": "each d shell's own U and V, and the gap and moments with them", "method": {"name": "linear response for U and V, starting from the crystal as relaxed in r²SCAN+rVV10", "program": "dft", "settings": {"element": "Ni"}, "run_in": "PBEsol+U+V", "as_run": ["The DFT code calculated U and V by linear response in PBEsol, in the ground state's magnetic order and with no atom moved, and repeated that until they were self-consistent."], "by_quantity": ["band gap, spin moment of Ni: PBEsol with its own U and V"], "in_general": "U, the repulsion within a d shell, and V, that with the ligands' p shells, come from their occupations' response to shifted levels, self-consistently in PBEsol, on the ground state's structure and magnetic order. A U belongs to its functional and orbitals, here the 2+ ions'. Gaps missed measured ones by 0.7 eV on average. A 3d oxide's valence top can be falsely O p, as in LiCoO₂. The DFT code calculates the states, their responses and each U and V. Our own scripts take means, gaps and orbitals' shares from its outputs, and the middle of any V that it gives only as a range.", "caveats": ["U and V are calculated, but the orbitals on which they act were chosen here partly for giving gaps nearer to some measured ones, perhaps including this crystal's."]}, "notes": ["The DFT code calculated U and V by linear response in PBEsol, in the ground state's magnetic order and with no atom moved, and repeated that until they were self-consistent."], "values": {"mean_U_by_linear_response_in_eV": 6.98, "mean_V_to_the_ligands_by_linear_response_in_eV": 0.42, "band_gap_by_PBEsol+U+V_in_eV": 2.13, "largest_moment_of_an_atom_by_PBEsol+U+V_in_μB": 1.51, "d_share_of_the_valence-band_top_by_PBEsol+U+V_in_%": 10}, "structure": {"cell": {"a": 5.806, "b": 10.053, "c": 6.628, "beta": 106.88}, "sites": [["Ni", "4g", 0, 0.1666, 0], ["P", "4i", 0.4424, 0, 0.8295], ["S", "4i", 0.2384, 0, 0.241], ["S", "8j", 0.2516, 0.3287, 0.2403]], "relaxed_in": "r²SCAN+rVV10", "starting_structure": "a calculated one from the Materials Project"}, "notes_on_the_results": {"notes": ["U: Ni 6.98 eV. V: Ni–S 0.42 eV at 2.44 Å.", "Raising the d levels of one Ni atom drives electrons out of its shell at 0.180 per eV with the potential held, and at 0.0813 once the other electrons have responded. U is roughly the difference of those two rates' reciprocals.", "Occupations of the natural d orbitals, out of 1: Ni, 8.39 electrons, majority 0.99 × 5 and minority 0.98 × 3, 0.26, 0.23.", "Band gap: U and V give 2.13 eV, the same U alone gives 2.05 eV, and plain PBEsol gives 0.52 eV.", "Moments within atomic spheres, with U and V, with the same U alone and with neither, in turn: Ni 1.51, 1.54 and 1.10 μB.", "Within 0.3 eV of the k-mesh's band edges, the valence band is 82% S p, 10% Ni d and 3% P p, and the conduction band 59% Ni d, 21% S p and 10% P p. Here d is counted on the 2+ ions' orbitals."]}, "run_times": {"this_calculation": ["PBEsol+U+V self-consistent Hubbard parameters by DFPT with ground states and bands (20 atoms, 4 k-points, 6-point q-mesh, spin-polarised): 5.4 min on 16 vCPUs (AMD EPYC)."]}}